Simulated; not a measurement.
{"series": "2 H at the O vacancy of amorphous Si₄O₅N₂ in a stack of Si₄O₅N₂ on Si(001), by its depth at interface 1, Si(001) under Si₄O₅N₂", "what_changes": "its depth, and with it the local bonds and strain, which differ from site to site", "about": "These values are gathered from the members' own records, and the series may have further members that aren't given here. A pair of members is compared in the methods that have both. The methods disagree on it if two put it in opposite orders, each by more than any stated margin, and it's otherwise too close to tell if one is within that margin. Signs are counted likewise. A percentage is null where the mean size is within the margin. Agreement between methods doesn't show that they're right.", "quantities": [{"quantity": "the binding energy against the free atoms or radicals, in eV, with the Fermi level at mid-gap in Si", "methods_and_checks": ["Plane-wave PAW DFT, with waves that fade out about a cutoff of 510 eV and end at 561, the one k-point (¼, ¼, ¼) and 0.01 eV of Gaussian smearing. The meta-GGA r²SCAN and the screened hybrid HSE06 each relaxed all the atoms, at a fixed lattice. The learned potential PET-MAD proposed the forms. Each defect is in its lowest held charge, and a group such as OH is whole unless a note says otherwise. A layer's band edges are calculated apart, in the same functional on a k-mesh, and lined up by the potential at its inner atoms. They are the bulk material's, and lack a thin layer's confinement, though a monolayer's are those of the lone sheet. A crystal's have r²SCAN's shift from spin–orbit coupling, which nothing else has, and a glass's lie in the tails of its bands. Against 10 measured activation energies of H₂'s reaction with dangling bonds and of the H's loss, with zero-point terms, HSE06 was 0.35 eV off on average (16% of their size). That missed our marks, but beat predicting no change between like cases. The others' mean misses were: HISS 0.36 eV (17%), r²SCAN 0.39 eV (18%). At the Si and Ge of a channel, its barriers counted from H₂ in the gas were on average 0.33 eV too low (21%), and its energies to free an H atom 0.48 eV too high (18%). Some of the measured barriers count from H₂ dissolved in the oxide, which could move that first error by 0.1 eV (6%) either way. Those are all in Si, SiGe, SiC or SiO₂, and no other material's, passivant's or step's energy was checked. r²SCAN's anharmonic X–H stretches were on average 2.6% from 12 measured ones, some of them on free surfaces. That failed our check, as it did no better between like cases than predicting no change. Against 10 measured levels of dangling bonds at Si and SiC under SiO₂, HSE06 was 0.58 eV off on average (28% of the gap). That failed our check, as it did no better between like cases than predicting no change. On Si its +1/0 levels were on average 0.31 eV too low (28%), and its 0/−1 levels 0.13 eV too high (12%). On SiC those of a C adatom over a second-layer C, which may not be the measured centre, were 2.01 eV too high (62%). Against 46 measured levels of main-group defects in bulk crystals, placed in the middle of such stacks' channels, HSE06 gave a value for 43, and was 0.13 eV off on average (7% of the gap). That missed our marks, but beat predicting no change between like cases. Against 24 measured levels of transition metals placed likewise, HSE06 was 0.18 eV off on average (13% of the gap). That passed our check. Against 9 measured levels in insulators, which are less surely assigned, HSE06 gave a value for 7, and was 0.54 eV off on average (8% of the insulator's calculated gap), mostly too low. That missed our marks, but beat predicting no change between like cases. Against 36 measured valence offsets at insulators, HSE06 was 0.73 eV off on average (36% of their size), mostly too low. That missed our marks, but beat predicting no change between like cases. HSE06's isotropic hyperfine couplings were a median of 22% from 9 measured ones. That missed our marks, but beat predicting no change between like cases."], "members": [{"member": "at a depth of 0.3 Å (O224, which was bonded to two Si)", "note": "In HSE06's charge +2 the passivant has left the vacancy's neighbours, and bonds only to N129 and N131. That charge's energies and levels are those of the open vacancy with the passivant beside it.", "HSE06": 5.11, "HISS": 5.31, "r²SCAN": 5.23}, {"member": "at a depth of 0.6 Å (O213, which was bonded to two Si)", "HSE06": 6.3, "HISS": 6.64, "r²SCAN": 6.35}, {"member": "at a depth of 1.5 Å (O231, which was bonded to two Si)", "note": "In HSE06's charge +2 the passivant has left the vacancy's neighbours, and bonds only to N131 and N128. That charge's energies and levels are those of the open vacancy with the passivant beside it.", "HSE06": 4.66, "HISS": 4.81, "r²SCAN": 4.83}, {"member": "at a depth of 4.7 Å (O212, which was bonded to two Si)", "note": "In HSE06's charge +4 the passivant has left the vacancy's neighbours, and bonds only to N138 and N129. The stack's own H148 lies within 1.2 Å of the vacant site, so that charge's energies and levels aren't those of an open vacancy. In HSE06's charge +3 the passivant has left the vacancy's neighbours, and bonds only to N138 and N129. The stack's own H148 lies within 1.2 Å of the vacant site, so that charge's energies and levels aren't those of an open vacancy. In HSE06's charge +2 the passivant has left the vacancy's neighbours, and bonds only to N138 and N129. That charge's energies and levels are those of the open vacancy with the passivant beside it. In HSE06's charge +1 the passivant has left the vacancy's neighbours, and bonds only to N138 and N129. That charge's energies and levels are those of the open vacancy with the passivant beside it. Bare: In HSE06's charge +2 and +1 a neighbouring H has moved into the vacant site and left its own, which makes another defect. So a level between such a charge and another joins two different defects. Bare: In HSE06's charge +2 and +1 the defect's rebonding has left Si147 short of a bond, about 5 Å away and 4.1 Å into the amorphous Si₄O₅N₂ from interface 1, Si(001) under Si₄O₅N₂. In charge +1 an unpaired electron is centred there. A carrier on such an atom counts as staying at the defect, but the place given doesn't follow it there. Bare: In HSE06's charge +2 and +1 one of the stack's own H atoms has left its bond (Si147–H148), which makes another defect. Its energy and levels include that reaction. With the passivant: In HSE06's charge +4 and +3 a neighbouring H has moved into the vacant site and left its own, which makes another defect. So a level between such a charge and another joins two different defects. With the passivant: In HSE06's charge +4 and +3 the defect's rebonding has left Si147 short of a bond, about 5 Å away and 4.1 Å into the amorphous Si₄O₅N₂ from interface 1, Si(001) under Si₄O₅N₂. In charge +3 an unpaired electron is centred there. A carrier on such an atom counts as staying at the defect, but the place given doesn't follow it there. With the passivant: In HSE06's charge +4 and +3 one of the stack's own H atoms has left its bond (Si147–H148), which makes another defect. Its energy and levels include that reaction.", "HSE06": 7.2, "HISS": 7.55, "r²SCAN": 7.3}], "agreement": {"margin": 0.05, "all methods": {"on_each_member's_sign": {"agree": 4, "disagree": 0}, "on_each_pair's_order": {"agree": 6, "disagree": 0}}, "HISS against HSE06": {"on_each_member's_sign": {"agree": 4, "disagree": 0}, "on_each_pair's_order": {"agree": 6, "disagree": 0}, "mean_difference": 0.26, "mean_absolute_difference_as_percent_of_the_mean_size": 4.5, "mean_absolute_difference_in_changes_between_members_as_percent_of_their_mean_size": 8.4}, "r²SCAN against HSE06": {"on_each_member's_sign": {"agree": 4, "disagree": 0}, "on_each_pair's_order": {"agree": 6, "disagree": 0}, "mean_difference": 0.11, "mean_absolute_difference_as_percent_of_the_mean_size": 1.9, "mean_absolute_difference_in_changes_between_members_as_percent_of_their_mean_size": 4.3}}}, {"quantity": "the energy that passivation takes up, in eV, with atoms exchanged with their elements and the Fermi level at mid-gap in Si", "methods_and_checks": ["Plane-wave PAW DFT, with waves that fade out about a cutoff of 510 eV and end at 561, the one k-point (¼, ¼, ¼) and 0.01 eV of Gaussian smearing. The meta-GGA r²SCAN and the screened hybrid HSE06 each relaxed all the atoms, at a fixed lattice. The learned potential PET-MAD proposed the forms. Each defect is in its lowest held charge, and a group such as OH is whole unless a note says otherwise. A layer's band edges are calculated apart, in the same functional on a k-mesh, and lined up by the potential at its inner atoms. They are the bulk material's, and lack a thin layer's confinement, though a monolayer's are those of the lone sheet. A crystal's have r²SCAN's shift from spin–orbit coupling, which nothing else has, and a glass's lie in the tails of its bands. Against 10 measured activation energies of H₂'s reaction with dangling bonds and of the H's loss, with zero-point terms, HSE06 was 0.35 eV off on average (16% of their size). That missed our marks, but beat predicting no change between like cases. The others' mean misses were: HISS 0.36 eV (17%), r²SCAN 0.39 eV (18%). At the Si and Ge of a channel, its barriers counted from H₂ in the gas were on average 0.33 eV too low (21%), and its energies to free an H atom 0.48 eV too high (18%). Some of the measured barriers count from H₂ dissolved in the oxide, which could move that first error by 0.1 eV (6%) either way. Those are all in Si, SiGe, SiC or SiO₂, and no other material's, passivant's or step's energy was checked. r²SCAN's anharmonic X–H stretches were on average 2.6% from 12 measured ones, some of them on free surfaces. That failed our check, as it did no better between like cases than predicting no change. Against 10 measured levels of dangling bonds at Si and SiC under SiO₂, HSE06 was 0.58 eV off on average (28% of the gap). That failed our check, as it did no better between like cases than predicting no change. On Si its +1/0 levels were on average 0.31 eV too low (28%), and its 0/−1 levels 0.13 eV too high (12%). On SiC those of a C adatom over a second-layer C, which may not be the measured centre, were 2.01 eV too high (62%). Against 46 measured levels of main-group defects in bulk crystals, placed in the middle of such stacks' channels, HSE06 gave a value for 43, and was 0.13 eV off on average (7% of the gap). That missed our marks, but beat predicting no change between like cases. Against 24 measured levels of transition metals placed likewise, HSE06 was 0.18 eV off on average (13% of the gap). That passed our check. Against 9 measured levels in insulators, which are less surely assigned, HSE06 gave a value for 7, and was 0.54 eV off on average (8% of the insulator's calculated gap), mostly too low. That missed our marks, but beat predicting no change between like cases. Against 36 measured valence offsets at insulators, HSE06 was 0.73 eV off on average (36% of their size), mostly too low. That missed our marks, but beat predicting no change between like cases. HSE06's isotropic hyperfine couplings were a median of 22% from 9 measured ones. That missed our marks, but beat predicting no change between like cases."], "members": [{"member": "at a depth of 0.3 Å (O224, which was bonded to two Si)", "note": "In HSE06's charge +2 the passivant has left the vacancy's neighbours, and bonds only to N129 and N131. That charge's energies and levels are those of the open vacancy with the passivant beside it.", "HSE06": -0.58, "HISS": -0.78, "r²SCAN": -0.57}, {"member": "at a depth of 0.6 Å (O213, which was bonded to two Si)", "HSE06": -1.77, "HISS": -2.12, "r²SCAN": -1.68}, {"member": "at a depth of 1.5 Å (O231, which was bonded to two Si)", "note": "In HSE06's charge +2 the passivant has left the vacancy's neighbours, and bonds only to N131 and N128. That charge's energies and levels are those of the open vacancy with the passivant beside it.", "HSE06": -0.13, "HISS": -0.29, "r²SCAN": -0.16}, {"member": "at a depth of 4.7 Å (O212, which was bonded to two Si)", "note": "In HSE06's charge +4 the passivant has left the vacancy's neighbours, and bonds only to N138 and N129. The stack's own H148 lies within 1.2 Å of the vacant site, so that charge's energies and levels aren't those of an open vacancy. In HSE06's charge +3 the passivant has left the vacancy's neighbours, and bonds only to N138 and N129. The stack's own H148 lies within 1.2 Å of the vacant site, so that charge's energies and levels aren't those of an open vacancy. In HSE06's charge +2 the passivant has left the vacancy's neighbours, and bonds only to N138 and N129. That charge's energies and levels are those of the open vacancy with the passivant beside it. In HSE06's charge +1 the passivant has left the vacancy's neighbours, and bonds only to N138 and N129. That charge's energies and levels are those of the open vacancy with the passivant beside it. Bare: In HSE06's charge +2 and +1 a neighbouring H has moved into the vacant site and left its own, which makes another defect. So a level between such a charge and another joins two different defects. Bare: In HSE06's charge +2 and +1 the defect's rebonding has left Si147 short of a bond, about 5 Å away and 4.1 Å into the amorphous Si₄O₅N₂ from interface 1, Si(001) under Si₄O₅N₂. In charge +1 an unpaired electron is centred there. A carrier on such an atom counts as staying at the defect, but the place given doesn't follow it there. Bare: In HSE06's charge +2 and +1 one of the stack's own H atoms has left its bond (Si147–H148), which makes another defect. Its energy and levels include that reaction. With the passivant: In HSE06's charge +4 and +3 a neighbouring H has moved into the vacant site and left its own, which makes another defect. So a level between such a charge and another joins two different defects. With the passivant: In HSE06's charge +4 and +3 the defect's rebonding has left Si147 short of a bond, about 5 Å away and 4.1 Å into the amorphous Si₄O₅N₂ from interface 1, Si(001) under Si₄O₅N₂. In charge +3 an unpaired electron is centred there. A carrier on such an atom counts as staying at the defect, but the place given doesn't follow it there. With the passivant: In HSE06's charge +4 and +3 one of the stack's own H atoms has left its bond (Si147–H148), which makes another defect. Its energy and levels include that reaction.", "HSE06": -2.67, "HISS": -3.03, "r²SCAN": -2.63}], "agreement": {"margin": 0.05, "all methods": {"on_each_member's_sign": {"agree": 4, "disagree": 0}, "on_each_pair's_order": {"agree": 6, "disagree": 0}}, "HISS against HSE06": {"on_each_member's_sign": {"agree": 4, "disagree": 0}, "on_each_pair's_order": {"agree": 6, "disagree": 0}, "mean_difference": -0.268, "mean_absolute_difference_as_percent_of_the_mean_size": 20.8, "mean_absolute_difference_in_changes_between_members_as_percent_of_their_mean_size": 8.5}, "r²SCAN against HSE06": {"on_each_member's_sign": {"agree": 4, "disagree": 0}, "on_each_pair's_order": {"agree": 6, "disagree": 0}, "mean_difference": 0.0275, "mean_absolute_difference_as_percent_of_the_mean_size": 3.3, "mean_absolute_difference_in_changes_between_members_as_percent_of_their_mean_size": 4.4}}}, {"quantity": "the level +2/+1 with the passivant, in eV over the valence edge of Si", "methods_and_checks": ["Plane-wave PAW DFT, with waves that fade out about a cutoff of 510 eV and end at 561, the one k-point (¼, ¼, ¼) and 0.01 eV of Gaussian smearing. The meta-GGA r²SCAN and the screened hybrid HSE06 each relaxed all the atoms, at a fixed lattice. The learned potential PET-MAD proposed the forms. Each defect is in its lowest held charge, and a group such as OH is whole unless a note says otherwise. A layer's band edges are calculated apart, in the same functional on a k-mesh, and lined up by the potential at its inner atoms. They are the bulk material's, and lack a thin layer's confinement, though a monolayer's are those of the lone sheet. A crystal's have r²SCAN's shift from spin–orbit coupling, which nothing else has, and a glass's lie in the tails of its bands. Against 10 measured activation energies of H₂'s reaction with dangling bonds and of the H's loss, with zero-point terms, HSE06 was 0.35 eV off on average (16% of their size). That missed our marks, but beat predicting no change between like cases. The others' mean misses were: HISS 0.36 eV (17%), r²SCAN 0.39 eV (18%). At the Si and Ge of a channel, its barriers counted from H₂ in the gas were on average 0.33 eV too low (21%), and its energies to free an H atom 0.48 eV too high (18%). Some of the measured barriers count from H₂ dissolved in the oxide, which could move that first error by 0.1 eV (6%) either way. Those are all in Si, SiGe, SiC or SiO₂, and no other material's, passivant's or step's energy was checked. r²SCAN's anharmonic X–H stretches were on average 2.6% from 12 measured ones, some of them on free surfaces. That failed our check, as it did no better between like cases than predicting no change. Against 10 measured levels of dangling bonds at Si and SiC under SiO₂, HSE06 was 0.58 eV off on average (28% of the gap). That failed our check, as it did no better between like cases than predicting no change. On Si its +1/0 levels were on average 0.31 eV too low (28%), and its 0/−1 levels 0.13 eV too high (12%). On SiC those of a C adatom over a second-layer C, which may not be the measured centre, were 2.01 eV too high (62%). Against 46 measured levels of main-group defects in bulk crystals, placed in the middle of such stacks' channels, HSE06 gave a value for 43, and was 0.13 eV off on average (7% of the gap). That missed our marks, but beat predicting no change between like cases. Against 24 measured levels of transition metals placed likewise, HSE06 was 0.18 eV off on average (13% of the gap). That passed our check. Against 9 measured levels in insulators, which are less surely assigned, HSE06 gave a value for 7, and was 0.54 eV off on average (8% of the insulator's calculated gap), mostly too low. That missed our marks, but beat predicting no change between like cases. Against 36 measured valence offsets at insulators, HSE06 was 0.73 eV off on average (36% of their size), mostly too low. That missed our marks, but beat predicting no change between like cases. HSE06's isotropic hyperfine couplings were a median of 22% from 9 measured ones. That missed our marks, but beat predicting no change between like cases."], "members": [{"member": "at a depth of 0.3 Å (O224, which was bonded to two Si)", "note": "In HSE06 these two charges are never the lowest together. In HSE06's charge +2 the passivant has left the vacancy's neighbours, and bonds only to N129 and N131. That charge's energies and levels are those of the open vacancy with the passivant beside it.", "HSE06": -0.44, "HISS": -0.41, "TASK": -1.19, "r²SCAN": -0.79}, {"member": "at a depth of 0.6 Å (O213, which was bonded to two Si)", "note": "In HSE06 these two charges are never the lowest together.", "HSE06": -0.25, "HISS": -0.12, "TASK": -0.54, "r²SCAN": -0.56}, {"member": "at a depth of 1.5 Å (O231, which was bonded to two Si)", "note": "In HSE06 these two charges are never the lowest together. In HSE06's charge +2 the passivant has left the vacancy's neighbours, and bonds only to N131 and N128. That charge's energies and levels are those of the open vacancy with the passivant beside it.", "HSE06": 0.9, "HISS": 1.02, "TASK": 0.02, "r²SCAN": 0.48}, {"member": "at a depth of 4.7 Å (O212, which was bonded to two Si)", "note": "In HSE06 these two charges are never the lowest together. In HSE06's charge +4 the passivant has left the vacancy's neighbours, and bonds only to N138 and N129. The stack's own H148 lies within 1.2 Å of the vacant site, so that charge's energies and levels aren't those of an open vacancy. In HSE06's charge +3 the passivant has left the vacancy's neighbours, and bonds only to N138 and N129. The stack's own H148 lies within 1.2 Å of the vacant site, so that charge's energies and levels aren't those of an open vacancy. In HSE06's charge +2 the passivant has left the vacancy's neighbours, and bonds only to N138 and N129. That charge's energies and levels are those of the open vacancy with the passivant beside it. In HSE06's charge +1 the passivant has left the vacancy's neighbours, and bonds only to N138 and N129. That charge's energies and levels are those of the open vacancy with the passivant beside it. Bare: In HSE06's charge +2 and +1 a neighbouring H has moved into the vacant site and left its own, which makes another defect. So a level between such a charge and another joins two different defects. Bare: In HSE06's charge +2 and +1 the defect's rebonding has left Si147 short of a bond, about 5 Å away and 4.1 Å into the amorphous Si₄O₅N₂ from interface 1, Si(001) under Si₄O₅N₂. In charge +1 an unpaired electron is centred there. A carrier on such an atom counts as staying at the defect, but the place given doesn't follow it there. Bare: In HSE06's charge +2 and +1 one of the stack's own H atoms has left its bond (Si147–H148), which makes another defect. Its energy and levels include that reaction. With the passivant: In HSE06's charge +4 and +3 a neighbouring H has moved into the vacant site and left its own, which makes another defect. So a level between such a charge and another joins two different defects. With the passivant: In HSE06's charge +4 and +3 the defect's rebonding has left Si147 short of a bond, about 5 Å away and 4.1 Å into the amorphous Si₄O₅N₂ from interface 1, Si(001) under Si₄O₅N₂. In charge +3 an unpaired electron is centred there. A carrier on such an atom counts as staying at the defect, but the place given doesn't follow it there. With the passivant: In HSE06's charge +4 and +3 one of the stack's own H atoms has left its bond (Si147–H148), which makes another defect. Its energy and levels include that reaction.", "HSE06": 0.12, "HISS": 0.24, "TASK": 0.13, "r²SCAN": -0.15}], "agreement": {"margin": 0.05, "HISS against HSE06": {"on_each_member's_sign": {"agree": 4, "disagree": 0}, "on_each_pair's_order": {"agree": 6, "disagree": 0}, "mean_difference": 0.1, "mean_absolute_difference_as_percent_of_the_mean_size": 23.4, "mean_absolute_difference_in_changes_between_members_as_percent_of_their_mean_size": 6.8}, "TASK against HSE06": {"on_each_member's_sign": {"agree": 3, "disagree": 0, "too_close_to_tell": 1}, "on_each_pair's_order": {"agree": 5, "disagree": 1}, "mean_difference": -0.478, "mean_absolute_difference_as_percent_of_the_mean_size": 112.9, "mean_absolute_difference_in_changes_between_members_as_percent_of_their_mean_size": 71.3}, "r²SCAN against HSE06": {"on_each_member's_sign": {"agree": 3, "disagree": 1}, "on_each_pair's_order": {"agree": 6, "disagree": 0}, "mean_difference": -0.338, "mean_absolute_difference_as_percent_of_the_mean_size": 78.9, "mean_absolute_difference_in_changes_between_members_as_percent_of_their_mean_size": 11.2}}}, {"quantity": "the level +2/0 with the passivant, in eV over the valence edge of Si", "methods_and_checks": ["Plane-wave PAW DFT, with waves that fade out about a cutoff of 510 eV and end at 561, the one k-point (¼, ¼, ¼) and 0.01 eV of Gaussian smearing. The meta-GGA r²SCAN and the screened hybrid HSE06 each relaxed all the atoms, at a fixed lattice. The learned potential PET-MAD proposed the forms. Each defect is in its lowest held charge, and a group such as OH is whole unless a note says otherwise. A layer's band edges are calculated apart, in the same functional on a k-mesh, and lined up by the potential at its inner atoms. They are the bulk material's, and lack a thin layer's confinement, though a monolayer's are those of the lone sheet. A crystal's have r²SCAN's shift from spin–orbit coupling, which nothing else has, and a glass's lie in the tails of its bands. Against 10 measured activation energies of H₂'s reaction with dangling bonds and of the H's loss, with zero-point terms, HSE06 was 0.35 eV off on average (16% of their size). That missed our marks, but beat predicting no change between like cases. The others' mean misses were: HISS 0.36 eV (17%), r²SCAN 0.39 eV (18%). At the Si and Ge of a channel, its barriers counted from H₂ in the gas were on average 0.33 eV too low (21%), and its energies to free an H atom 0.48 eV too high (18%). Some of the measured barriers count from H₂ dissolved in the oxide, which could move that first error by 0.1 eV (6%) either way. Those are all in Si, SiGe, SiC or SiO₂, and no other material's, passivant's or step's energy was checked. r²SCAN's anharmonic X–H stretches were on average 2.6% from 12 measured ones, some of them on free surfaces. That failed our check, as it did no better between like cases than predicting no change. Against 10 measured levels of dangling bonds at Si and SiC under SiO₂, HSE06 was 0.58 eV off on average (28% of the gap). That failed our check, as it did no better between like cases than predicting no change. On Si its +1/0 levels were on average 0.31 eV too low (28%), and its 0/−1 levels 0.13 eV too high (12%). On SiC those of a C adatom over a second-layer C, which may not be the measured centre, were 2.01 eV too high (62%). Against 46 measured levels of main-group defects in bulk crystals, placed in the middle of such stacks' channels, HSE06 gave a value for 43, and was 0.13 eV off on average (7% of the gap). That missed our marks, but beat predicting no change between like cases. Against 24 measured levels of transition metals placed likewise, HSE06 was 0.18 eV off on average (13% of the gap). That passed our check. Against 9 measured levels in insulators, which are less surely assigned, HSE06 gave a value for 7, and was 0.54 eV off on average (8% of the insulator's calculated gap), mostly too low. That missed our marks, but beat predicting no change between like cases. Against 36 measured valence offsets at insulators, HSE06 was 0.73 eV off on average (36% of their size), mostly too low. That missed our marks, but beat predicting no change between like cases. HSE06's isotropic hyperfine couplings were a median of 22% from 9 measured ones. That missed our marks, but beat predicting no change between like cases."], "members": [{"member": "at a depth of 0.3 Å (O224, which was bonded to two Si)", "note": "In HSE06's charge +2 the passivant has left the vacancy's neighbours, and bonds only to N129 and N131. That charge's energies and levels are those of the open vacancy with the passivant beside it.", "HSE06": -0.65, "HISS": -0.6, "TASK": -1.33, "r²SCAN": -0.95}, {"member": "at a depth of 0.6 Å (O213, which was bonded to two Si)", "HSE06": -1.13, "HISS": -1.05, "TASK": -1.58, "r²SCAN": -1.41}, {"member": "at a depth of 1.5 Å (O231, which was bonded to two Si)", "note": "In HSE06's charge +2 the passivant has left the vacancy's neighbours, and bonds only to N131 and N128. That charge's energies and levels are those of the open vacancy with the passivant beside it.", "HSE06": -0.22, "HISS": -0.16, "TASK": -0.92, "r²SCAN": -0.55}], "agreement": {"margin": 0.05, "HISS against HSE06": {"on_each_member's_sign": {"agree": 3, "disagree": 0}, "on_each_pair's_order": {"agree": 3, "disagree": 0}, "mean_difference": 0.0633, "mean_absolute_difference_as_percent_of_the_mean_size": 9.5, "mean_absolute_difference_in_changes_between_members_as_percent_of_their_mean_size": 3.3}, "TASK against HSE06": {"on_each_member's_sign": {"agree": 3, "disagree": 0}, "on_each_pair's_order": {"agree": 3, "disagree": 0}, "mean_difference": -0.61, "mean_absolute_difference_as_percent_of_the_mean_size": 91.5, "mean_absolute_difference_in_changes_between_members_as_percent_of_their_mean_size": 27.5}, "r²SCAN against HSE06": {"on_each_member's_sign": {"agree": 3, "disagree": 0}, "on_each_pair's_order": {"agree": 3, "disagree": 0}, "mean_difference": -0.303, "mean_absolute_difference_as_percent_of_the_mean_size": 45.5, "mean_absolute_difference_in_changes_between_members_as_percent_of_their_mean_size": 5.5}}}, {"quantity": "the level +1/0 with the passivant, in eV over the valence edge of Si", "methods_and_checks": ["Plane-wave PAW DFT, with waves that fade out about a cutoff of 510 eV and end at 561, the one k-point (¼, ¼, ¼) and 0.01 eV of Gaussian smearing. The meta-GGA r²SCAN and the screened hybrid HSE06 each relaxed all the atoms, at a fixed lattice. The learned potential PET-MAD proposed the forms. Each defect is in its lowest held charge, and a group such as OH is whole unless a note says otherwise. A layer's band edges are calculated apart, in the same functional on a k-mesh, and lined up by the potential at its inner atoms. They are the bulk material's, and lack a thin layer's confinement, though a monolayer's are those of the lone sheet. A crystal's have r²SCAN's shift from spin–orbit coupling, which nothing else has, and a glass's lie in the tails of its bands. Against 10 measured activation energies of H₂'s reaction with dangling bonds and of the H's loss, with zero-point terms, HSE06 was 0.35 eV off on average (16% of their size). That missed our marks, but beat predicting no change between like cases. The others' mean misses were: HISS 0.36 eV (17%), r²SCAN 0.39 eV (18%). At the Si and Ge of a channel, its barriers counted from H₂ in the gas were on average 0.33 eV too low (21%), and its energies to free an H atom 0.48 eV too high (18%). Some of the measured barriers count from H₂ dissolved in the oxide, which could move that first error by 0.1 eV (6%) either way. Those are all in Si, SiGe, SiC or SiO₂, and no other material's, passivant's or step's energy was checked. r²SCAN's anharmonic X–H stretches were on average 2.6% from 12 measured ones, some of them on free surfaces. That failed our check, as it did no better between like cases than predicting no change. Against 10 measured levels of dangling bonds at Si and SiC under SiO₂, HSE06 was 0.58 eV off on average (28% of the gap). That failed our check, as it did no better between like cases than predicting no change. On Si its +1/0 levels were on average 0.31 eV too low (28%), and its 0/−1 levels 0.13 eV too high (12%). On SiC those of a C adatom over a second-layer C, which may not be the measured centre, were 2.01 eV too high (62%). Against 46 measured levels of main-group defects in bulk crystals, placed in the middle of such stacks' channels, HSE06 gave a value for 43, and was 0.13 eV off on average (7% of the gap). That missed our marks, but beat predicting no change between like cases. Against 24 measured levels of transition metals placed likewise, HSE06 was 0.18 eV off on average (13% of the gap). That passed our check. Against 9 measured levels in insulators, which are less surely assigned, HSE06 gave a value for 7, and was 0.54 eV off on average (8% of the insulator's calculated gap), mostly too low. That missed our marks, but beat predicting no change between like cases. Against 36 measured valence offsets at insulators, HSE06 was 0.73 eV off on average (36% of their size), mostly too low. That missed our marks, but beat predicting no change between like cases. HSE06's isotropic hyperfine couplings were a median of 22% from 9 measured ones. That missed our marks, but beat predicting no change between like cases."], "members": [{"member": "at a depth of 0.3 Å (O224, which was bonded to two Si)", "note": "In HSE06 these two charges are never the lowest together. In HSE06's charge +2 the passivant has left the vacancy's neighbours, and bonds only to N129 and N131. That charge's energies and levels are those of the open vacancy with the passivant beside it.", "HSE06": -0.85, "HISS": -0.78, "TASK": -1.47, "r²SCAN": -1.1}, {"member": "at a depth of 0.6 Å (O213, which was bonded to two Si)", "note": "In HSE06 these two charges are never the lowest together.", "HSE06": -2.01, "HISS": -1.97, "TASK": -2.62, "r²SCAN": -2.25}, {"member": "at a depth of 1.5 Å (O231, which was bonded to two Si)", "note": "In HSE06 these two charges are never the lowest together. In HSE06's charge +2 the passivant has left the vacancy's neighbours, and bonds only to N131 and N128. That charge's energies and levels are those of the open vacancy with the passivant beside it.", "HSE06": -1.34, "HISS": -1.33, "TASK": -1.86, "r²SCAN": -1.57}, {"member": "at a depth of 4.7 Å (O212, which was bonded to two Si)", "note": "In HSE06 these two charges are never the lowest together. In HSE06's charge +4 the passivant has left the vacancy's neighbours, and bonds only to N138 and N129. The stack's own H148 lies within 1.2 Å of the vacant site, so that charge's energies and levels aren't those of an open vacancy. In HSE06's charge +3 the passivant has left the vacancy's neighbours, and bonds only to N138 and N129. The stack's own H148 lies within 1.2 Å of the vacant site, so that charge's energies and levels aren't those of an open vacancy. In HSE06's charge +2 the passivant has left the vacancy's neighbours, and bonds only to N138 and N129. That charge's energies and levels are those of the open vacancy with the passivant beside it. In HSE06's charge +1 the passivant has left the vacancy's neighbours, and bonds only to N138 and N129. That charge's energies and levels are those of the open vacancy with the passivant beside it. Bare: In HSE06's charge +2 and +1 a neighbouring H has moved into the vacant site and left its own, which makes another defect. So a level between such a charge and another joins two different defects. Bare: In HSE06's charge +2 and +1 the defect's rebonding has left Si147 short of a bond, about 5 Å away and 4.1 Å into the amorphous Si₄O₅N₂ from interface 1, Si(001) under Si₄O₅N₂. In charge +1 an unpaired electron is centred there. A carrier on such an atom counts as staying at the defect, but the place given doesn't follow it there. Bare: In HSE06's charge +2 and +1 one of the stack's own H atoms has left its bond (Si147–H148), which makes another defect. Its energy and levels include that reaction. With the passivant: In HSE06's charge +4 and +3 a neighbouring H has moved into the vacant site and left its own, which makes another defect. So a level between such a charge and another joins two different defects. With the passivant: In HSE06's charge +4 and +3 the defect's rebonding has left Si147 short of a bond, about 5 Å away and 4.1 Å into the amorphous Si₄O₅N₂ from interface 1, Si(001) under Si₄O₅N₂. In charge +3 an unpaired electron is centred there. A carrier on such an atom counts as staying at the defect, but the place given doesn't follow it there. With the passivant: In HSE06's charge +4 and +3 one of the stack's own H atoms has left its bond (Si147–H148), which makes another defect. Its energy and levels include that reaction.", "HSE06": -3.75, "HISS": -3.93, "TASK": -5.0, "r²SCAN": -4.08}], "agreement": {"margin": 0.05, "HISS against HSE06": {"on_each_member's_sign": {"agree": 4, "disagree": 0}, "on_each_pair's_order": {"agree": 6, "disagree": 0}, "mean_difference": -0.015, "mean_absolute_difference_as_percent_of_the_mean_size": 3.8, "mean_absolute_difference_in_changes_between_members_as_percent_of_their_mean_size": 8.3}, "TASK against HSE06": {"on_each_member's_sign": {"agree": 4, "disagree": 0}, "on_each_pair's_order": {"agree": 6, "disagree": 0}, "mean_difference": -0.75, "mean_absolute_difference_as_percent_of_the_mean_size": 37.7, "mean_absolute_difference_in_changes_between_members_as_percent_of_their_mean_size": 23.5}, "r²SCAN against HSE06": {"on_each_member's_sign": {"agree": 4, "disagree": 0}, "on_each_pair's_order": {"agree": 6, "disagree": 0}, "mean_difference": -0.263, "mean_absolute_difference_as_percent_of_the_mean_size": 13.2, "mean_absolute_difference_in_changes_between_members_as_percent_of_their_mean_size": 3.3}}}]}